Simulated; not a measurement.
{"formula": "CsCdInBr4", "space_group": "P2_1/m", "property": "orbital make-up of the electronic states", "method": {"name": "r²SCAN+rVV10, with Löwdin's projections of the states", "program": "our DFT code", "known_error": "In our tests on 61 crystals, our DFT code and VASP agreed within 0.05 eV on a centre and 1 point on a share nine times in ten, but another choice of orbitals often changes a share by 10 to 60% of itself, and typically moves a centre by 0.1 eV, or by 0.3 for an early metal's d and 0.7 for a metal's p."}, "notes": ["Our DFT code projects the states on free atoms' orbitals, made orthogonal by Löwdin's method, and our own script averages over energy, so counts and shares are approximate.", "A shell's centre is the mean energy of the middle 80% of its filled states, over all its element's atoms, and its marks are the means around their 10% and 90% points. Its count includes its share of the bonds, so a formally empty shell has one too.", "In our tests against measurement (in arXiv:1505.05245 and arXiv:2007.11150), r²SCAN put the d states of Zn and Cd 1.6 to 3.2 eV too high.", "Energies are from the valence-band top, and states are counted down to −17 eV. A shell may have gaps between its marks, so its centre is a mean and needn't be a level. Weight in a distant band can pull a mark far out, and the centre too.", "The shares of the highest filled and the lowest empty state are means over any states that are degenerate with them. Those within 0.3 eV can differ, since a flatter band nearby can outweigh that state.", "The rest of the states lies in shells that aren't named, such as most elements' outer s, or in no orbital, as between the atoms. Most metals' empty p shells aren't projected on, so their neighbours' counts and shares take in part of that weight.", "The empty d shell of Cs isn't projected on, so the other atoms' shares take in part of that weight.", "These states are calculated without spin–orbit coupling, which would split Br 4p, Cs 5p and In 5p.", "The remaining notes are on the crystal's structure and ground state.", "The gap of a halide in r²SCAN+rVV10 is typically 25 to 35% too narrow, by our tests."], "caution": "The crystal's structure or ground state is in some doubt; see the notes after the results.", "values": {"filled_shells": {"Cs 5p": {"electrons_per_atom": 6.0, "centre_eV": -7.63, "lower_mark_eV": -7.7, "upper_mark_eV": -7.6}, "Cd 4d": {"electrons_per_atom": 10.0, "centre_eV": -8.11, "lower_mark_eV": -8.2, "upper_mark_eV": -7.9}, "In 5s": {"electrons_per_atom": 1.9, "centre_eV": -2.38, "lower_mark_eV": -4.6, "upper_mark_eV": -0.2}, "In 5p": {"electrons_per_atom": 0.9, "centre_eV": null, "lower_mark_eV": null, "upper_mark_eV": -0.9}, "Br 4p": {"electrons_per_atom": 5.6, "centre_eV": -2.18, "lower_mark_eV": -3.9, "upper_mark_eV": -1.2}}, "shares_within_0.3_eV_of_the_valence_band_top_percent": {"Br 4p": 47, "In 5s": 45, "In 5p": 6, "the rest": 1}, "shares_within_0.3_eV_of_the_conduction_band_bottom_percent": {"In 5p": 43, "Br 4p": 19, "In 5s": 1, "the rest": 37}, "shares_of_the_highest_filled_state_percent": {"Br 4p": 52, "In 5s": 41, "In 5p": 5, "the rest": 1}, "shares_of_the_lowest_empty_state_percent": {"In 5p": 64, "Br 4p": 17, "the rest": 19}}, "structure": {"cell": {"a": 6.473, "b": 7.702, "c": 11.022, "beta": 115.22}, "sites": [["Cs", "2e", 0.1957, 0.25, 0.4198], ["Cd", "2e", 0.6997, 0.25, 0.8034], ["In", "2e", 0.3702, 0.25, 1.0177], ["Br", "2e", 0.8571, 0.25, 0.6255], ["Br", "2e", 0.9231, 0.25, 0.0629], ["Br", "4f", 0.5719, 0.0204, 0.2634]], "relaxed_in": "r²SCAN+rVV10", "starting_structure": "a calculated one from the Alexandria database"}, "ground_state": {"method": "r²SCAN+rVV10", "program": "our DFT code", "energy_above_hull_meV_per_atom": 52, "magnetic_order": "none"}, "notes_on_the_results": {"notes": ["Part of In 5p lies far down, among the s bands, which pull its lower mark down to −14.7 eV, and can pull its centre too, which comes out at −4.28 eV, so neither is given as a value.", "The highest energy at which Cs 5p holds most of the states is −7.54 eV, and the next band begins 2.75 eV above that.", "The remaining notes are on the crystal's structure and ground state.", "The crystal's relaxation moved far from the starting structure."]}, "run_times": {"this_property": ["Our DFT code, r²SCAN+rVV10 single point with density of states (14 atoms, 48 k-points, 432-point k-mesh for the density of states): 51 s on 16 vCPUs (Intel Xeon)."]}}